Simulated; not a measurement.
{"formula": "AlGeS", "space_group": "R-3m", "property": "Bader charges", "method": {"name": "r²SCAN+rVV10, with Bader's analysis of the density", "program": "our DFT code", "known_error": "In our tests on over 100 crystals, our DFT code's and VASP's mean charges of an element differed by 0.01 e in the median, and by about 0.3 e at most, in perchlorates, where our DFT code's match a calculation with all the electrons."}, "notes": ["A Bader charge is not an oxidation state: in a salt it's usually smaller, and in an alloy it also counts how the atoms share the space.", "Our own script averages the atoms' charges, and gives any maximum of the density on a bond between two like atoms of a non-metal or metalloid to those atoms."], "caution": "The crystal's structure or ground state is in some doubt; see the notes after the results.", "values": {"mean_charges_e": {"Al": 2.15, "Ge": -0.58, "S": -1.57}, "mean_basin_volumes_Å3": {"Al": 7.0, "Ge": 24.8, "S": 34.6}}, "structure": {"cell": {"a": 3.754, "c": 32.632}, "sites": [["Al", "6c", 0, 0, 0.2442], ["Ge", "6c", 0, 0, 0.3188], ["S", "6c", 0, 0, 0.1177]], "relaxed_in": "r²SCAN+rVV10", "starting_structure": "a calculated one from the Alexandria database"}, "ground_state": {"method": "r²SCAN+rVV10", "program": "our DFT code", "energy_above_hull_meV_per_atom": 66, "magnetic_order": "none"}, "notes_on_the_results": {"notes": ["The remaining notes are on the crystal's structure and ground state.", "At its size, the gap in r²SCAN+rVV10 is typically 20 to 40% too narrow, by our tests, and can be under half the real one."]}, "run_times": {"this_property": ["Our DFT code, r²SCAN+rVV10 single point with Bader charges (6 atoms, 432 k-points): 11 s on 4 vCPUs (AMD EPYC)."]}}